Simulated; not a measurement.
{"formula": "Rb2Te3", "space_group": "Pnma", "property": "spin–orbit splittings at the band edges", "method": {"name": "r²SCAN with spin–orbit coupling", "program": "dft", "known_error": "In our tests on 11 semiconductors with no atom heavier than tellurium, r²SCAN's split-off energies were typically 5% under the measured ones (in Carrier and Wei, arXiv:cond-mat/0403409), while its gaps are usually too narrow, and its spin splittings have had only one test against measurement (Sakano et al., arXiv:1205.3005)."}, "notes": ["The bands, and so the gap, were made self-consistent with spin–orbit coupling, with no atom moved.", "The crystal has an inversion, which with time reversal keeps every level twofold, so no band's spins are split.", "Coordinates of k are in the reciprocal axes of the conventional cell.", "The remaining notes are on the crystal's structure and ground state.", "Without spin–orbit coupling, a narrow gap in r²SCAN+rVV10 of a compound of Sb, Te, Hg or Tl can be too wide as well as too narrow."], "structure": {"cell": {"a": 16.203, "b": 10.618, "c": 4.646}, "sites": [["Rb", "8d", 0.1234, 0.0314, 0.2188], ["Te", "4c", 0.0139, 0.25, 0.7024], ["Te", "4c", 0.2413, 0.25, 0.7822], ["Te", "4c", 0.376, 0.25, 0.1744]], "relaxed_in": "r²SCAN+rVV10", "starting_structure": "a measured one from the Crystallography Open Database"}, "values": {"r²SCAN_gap_without_the_coupling_eV": 0.95, "r²SCAN_gap_with_the_coupling_eV": 0.93, "valence_top_at": "near k = (0.17, 0, 0)", "conduction_bottom_at": "near k = (0, 0, 0.21)", "valence_spin_splitting_meV": 0, "valence_spin_splitting_coefficient_α_eV_Å": 0, "conduction_spin_splitting_meV": 0, "conduction_spin_splitting_coefficient_α_eV_Å": 0}, "ground_state": {"method": "r²SCAN+rVV10", "program": "dft", "energy_above_hull_meV_per_atom": 0, "magnetic_order": "none"}, "notes_on_the_results": {"notes": ["Without the coupling, neither edge is a threefold level that lies clear of the other bands, so no split-off energy is given."]}, "run_times": {"this_property": ["r²SCAN single point, 2 runs (20 atoms): 14 s (16 k-points) and 23 s (48 k-points) on 4 vCPUs.", "r²SCAN single point with band energies, 4 runs (20 atoms, 36 k-points): from 42 s (bands at 4 k-points) to 93 s (bands at 19 k-points) on 4 vCPUs, summing to 5.1 min.", "r²SCAN+SOC single point with band energies (20 atoms, 20 k-points, with a search for the band edges over many further k-points): 18 s on 16 vCPUs (AMD EPYC).", "Together these used 28 vCPU-minutes."]}}